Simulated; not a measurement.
{"formula": "NiRu2Rh2", "space_group": "C2/c", "property": "electric field gradients and quadrupole couplings", "method": {"name": "r²SCAN", "program": "our DFT code", "known_error": "In our tests on 74 crystals, none a known magnet or with a U, 83 quadrupole couplings lay typically 10% from the measured ones, but small ones can be far off, and in four salts with nearly degenerate d orbitals Fe's Mössbauer splittings were mostly 1.6 to 3 times too large."}, "notes": ["The gradients are for atoms at rest. Vzz is the tensor's principal value of largest size. A coupling is the size of eQVzz/h, for the isotope's tabulated quadrupole moment Q (Stone, IAEA, INDC(NDS)-0833, 2021).", "The gradient at Ni is less sure than the known error says. In our repeats of gradients over 0.3 × 10²¹ V/m² that passed our other checks, our DFT code's and VASP's sizes differed by over a quarter at 17 of 48 sites of Ni and 12 of 44 of Ir, against 4% of all others.", "The gradients are those of the magnetic state, whose order, uneven filling of the orbitals or slight distortion can give a site a gradient or an asymmetry that the structure's symmetry forbids. Where it makes a site's atoms differ, the largest is given. An NQR line leaves out the hyperfine field of that order, which would split it.", "The remaining notes are on the crystal's structure and ground state.", "r²SCAN can give a metal moments that are too large, or that the real one lacks, and can choose the wrong order."], "caution": "Some of these results are doubtful; see the notes after them.", "values": {"sites": {"Ni": {"Vzz_1e21_V_per_m2": -1.16, "asymmetry": 0.67, "Vzz_axis": "at 34° to its shortest bond (to Rh)", "isotope": "61Ni", "quadrupole_coupling_size_MHz": 4.53, "highest_NQR_line_MHz": 2.43}, "Ru": {"Vzz_1e21_V_per_m2": -1.89, "asymmetry": 0.63, "isotope": "101Ru", "quadrupole_coupling_size_MHz": 21.1, "highest_NQR_line_MHz": 5.92}, "Rh": {"Vzz_1e21_V_per_m2": -2.52, "asymmetry": 0.66}}}, "structure": {"cell": {"a": 8.976, "b": 4.606, "c": 6.776, "beta": 111.13}, "sites": [["Ni", "4e", 0, 0.1698, 0.25], ["Ru", "8f", 0.1005, 0.3335, 0.9475], ["Rh", "8f", 0.1952, 0.1634, 0.6448]], "relaxed_in": "r²SCAN", "starting_structure": "a calculated one from the Alexandria database"}, "ground_state": {"method": "r²SCAN", "program": "our DFT code", "energy_above_hull_meV_per_atom": 72, "magnetic_order": "ferromagnetic"}, "notes_on_the_results": {"notes": ["By Löwdin's projections, Ni's d orbitals hold 8.74 electrons, and dxy + dx²−y² − (dxz + dyz)/2 − dz² is −0.04, with z along the axis of Vzz. These counts move charge from anions to cations, so they compare only between sites with like neighbours, and to about 0.03 electron. A positive imbalance makes Vzz more positive, but uneven p orbitals, which aren't counted, often outweigh it.", "At Ru and Rh, a coarser mesh of k-points may change the gradient by up to a quarter, or by 0.04 × 10²¹ V/m² where it is small."]}, "run_times": {"this_property": ["Our DFT code, r²SCAN single point with electric field gradients, 2 runs (10 atoms, spin-polarised): 3.1 min (1,568 k-points) and 6.1 min (3,200 k-points) on 16 vCPUs (Intel Xeon).", "Our DFT code, r²SCAN single point (10 atoms, 720 k-points, spin-polarised): 72 s on 16 vCPUs (AMD EPYC).", "Together these used 2.8 vCPU-hours."]}}